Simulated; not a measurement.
{"formula": "Y2OBr3", "space_group": "C2/m", "property": "refractive index and optical absorption", "method": {"name": "r²SCAN+rVV10 by independent particles, moved to HSE06's gap, without excitons, local fields, phonons or spin–orbit coupling", "program": "dft", "known_error": "In our tests on 54 crystals with direct gaps over 1.2 eV, it missed the refractive index measured below the gap by 3% on average, while Abbe numbers were about a quarter too high, and absorption near the edge was often only half the measured."}, "notes": ["Local fields would lower the index and the absorption most for light polarised perpendicular to its layers. In our tests on four layered semiconductors, that index less the one within the layers was 0.2 to 0.6 too high, so a large birefringence may be half the real one, and a small one many times too small or of the wrong sign.", "The onsets share the error of HSE06's gap. In our tests on 150 semiconductors to which it gave 1 to 4 eV, HSE06 missed the measured gap by 0.3 eV on average, and was up to about 1 eV too narrow in ionic ones.", "Coordinates of k are in the reciprocal axes of the conventional cell.", "The remaining notes are on the crystal's structure and ground state.", "The gap of a halide in r²SCAN+rVV10 is typically 25 to 35% too narrow, by our tests."], "values": {"refractive_index_at_long_wavelengths": 2.32, "electronic_permittivity": 5.38, "refractive_index_at_589_nm": 2.19, "refractive_index_at_589_nm_by_polarisation": {"at 7° from a": 1.29, "along b": 2.6, "nearly perpendicular to the ab plane": 2.67}, "birefringence_at_long_wavelengths": 0.173, "birefringence_at_589_nm": 1.383, "abbe_number": null, "onset_of_direct_absorption_at_1_per_μm_eV": 1.56, "onset_above_band_gap_eV": 0.09, "onset_of_direct_absorption_at_10_per_μm_eV": 1.83, "direct_absorption_at_589_nm_per_μm": 11, "efficiency_of_an_ideal_solar_cell_0.5_μm_thick_by_direct_absorption_percent": 28.9}, "structure": {"cell": {"a": 16.691, "b": 3.913, "c": 10.774, "beta": 121.07}, "sites": [["Y", "4i", 0.0772, 0, 0.455], ["Y", "4i", 0.3694, 0, 0.2197], ["O", "4i", 0.0809, 0, 0.6683], ["Br", "4i", 0.1635, 0, 0.0137], ["Br", "4i", 0.2749, 0, 0.3838], ["Br", "4i", 0.4536, 0, 0.7677]], "relaxed_in": "r²SCAN+rVV10", "starting_structure": "a calculated one from the Alexandria database"}, "ground_state": {"method": "r²SCAN+rVV10", "program": "dft", "energy_above_hull_meV_per_atom": 11, "magnetic_order": "none"}, "notes_on_the_results": {"notes": ["Every transition is moved up by 0.33 eV, which makes the least direct gap 1.55 eV, as in HSE06. The band gap in HSE06 is 1.47 eV, and without phonons nothing is absorbed between the two.", "The transition across r²SCAN+rVV10's least direct gap, at the zone-boundary point k = (0, 0, 0.5), is weak: its Kane energy 2|p|²/m is 0.84 eV, as a mean over polarisations. The first transition at that point whose mean Kane energy is 1 eV or more lies 1.62 eV higher.", "Some polarisation reaches 1 per μm at 1.55 eV, and at 1.84 eV all of them do, a spread of 0.29 eV. The first polarisation lies at 16° from a and the last along b, 90° apart.", "Up to 9 eV, the mean ε₂, smoothed by 0.1 eV, has peaks of 3.6 at 1.9 eV, 4.5 at 3.2 eV, 1.4 at 3.9 eV and 6.5 at 8.1 eV.", "Light of 589 nm lies above the direct gap, so the index there is the real part of a complex one, which we haven't tested and which can change fast with the wavelength. The mean index doesn't rise from 656 nm to 486, where it is 2.75 and 2.40, so it has no Abbe number.", "The mean indices, the absorption, its onsets and the efficiency are from n and k averaged over the three principal polarisations, whose permittivities are the eigenvalues of the complex tensor. The electronic permittivity is the mean of those eigenvalues in the static limit, and so needn't be the mean index squared. At 589 nm the three polarisations have indices of 1.30, 2.60 and 2.67, and coefficients 4πk/λ of 29, 1.6 and 3.6 per μm. The onsets that are given for single polarisations are for linear ones, which needn't be these. Where the polarisations differ much, a real film or powder can be far from their mean, depending on its grains' size and orientation. Strong transitions at lower photon energies push at least one polarisation's ε₁ near or below zero there. Local fields and those transitions' lifetimes would move and weaken that resonance, so the values at this wavelength are only rough.", "Sunlight (AM1.5G) offers 30.0 mA/cm² above the band gap of 1.47 eV, of which a film 500 nm thick on a mirror, with no reflection at its front, absorbs 26.8 by direct transitions. With only the radiative loss of a perfect absorber with that gap, a film's efficiency would be 28.9%."]}, "run_times": {"this_property": ["HSE06 single point with band energies (12 atoms, 81 k-points, bands at 7 k-points): 31 s on 16 vCPUs (AMD EPYC).", "r²SCAN+rVV10 single point with independent-particle optics (12 atoms, 60 k-points, 15-point k-mesh for the optics, 125 bands, k·p interpolation between the k-points): 99 s on 4 vCPUs (Intel Xeon).", "r²SCAN+rVV10 single point with independent-particle optics (12 atoms, 60 k-points, 1 k-point for the optics, 39 empty bands): 34 s on 4 vCPUs (Intel Xeon).", "Together these used 17 vCPU-minutes."]}}